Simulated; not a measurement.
{"formula": "V2O5", "space_group": "Pmmn", "property": "point defect", "of": {"defect": "S on O's site", "site": ["O", "4e", 0.25, 0.1032, 0.4852]}, "method": {"name": "r²SCAN+rVV10 supercell at one k-point, searched from several starting structures in PBEsol, relaxed in VASP, given its energies by single points in our DFT code, corrected for its size, and set against HSE06's band edges, with VASP's changes of energy in a larger supercell of 224 atoms", "program": "VASP 6.6.1 for the supercells' structures, with our DFT code for their energies, our DFT code for the band edges and the permittivity, and pydefect 0.10.1 for the correction", "known_error": "This sort of defect wasn't checked systematically, but donors' levels deeper than 0.1 eV were 0.4 eV from measured ones on average, and anion vacancies' 0.6 eV; formation energies were 0.5 eV off for Schottky and Frenkel pairs, nearly all in halides, and a like calculation of neutral oxygen vacancies was 0.8 eV off; those tests had no larger supercell. All those tests but the oxygen vacancies' had VASP's energies for the supercells, and not our DFT code's. The cells weren't relaxed again in our DFT code, which would usually change the energies only slightly. A capture's relaxation and emission peak are more sensitive to that."}, "notes": ["The remaining notes are on the crystal's structure and ground state.", "A real form can lie above another if it is made at high pressure or temperature. DFT can also misrank two forms, as r²SCAN puts rutile above anatase, and hcp Co above bcc.", "In our tests on thirteen oxides of pentavalent V, the gap in r²SCAN was from 13% narrower than the measured one to 30% wider, and more often wider."], "caution": "Some of these results are doubtful; see the notes after them.", "values": {"host_band_gap_eV": 3.26, "stable_charges": [4, 0], "further_charges_may_be_stable": true, "transition_levels": [{"charges": "+4/0", "above_valence_band_eV": 2.27, "below_conduction_band_eV": 0.99}], "formation_energy_with_fermi_level_at_valence_band_top_eV": {"+4": -4.79, "+3": -2.08, "+2": -0.18, "+1": 2.59, "0": 4.29}, "formation_energy_with_fermi_level_in_mid_gap_eV": null, "growth_for_these_energies": {"favours_the_defect": "most", "chemical_potentials_from_elements_at_0_K_eV": {"S": -2.34, "O": -1.1}, "in_equilibrium_with": ["solid V₃O₇ from the Materials Project", "solid VO(SO₄) from the Materials Project"]}}, "structure": {"origin_choice": 2, "cell": {"a": 3.535, "b": 11.564, "c": 4.222}, "sites": [["V", "4e", 0.25, 0.1018, 0.1118], ["O", "2a", 0.25, 0.25, 1.0064], ["O", "4e", 0.25, 0.1032, 0.4852], ["O", "4e", 0.25, 0.5687, 0.9962]], "relaxed_in": "r²SCAN+rVV10", "starting_structure": "a calculated one from the Materials Project"}, "ground_state": {"method": "r²SCAN+rVV10", "program": "our DFT code", "energy_above_hull_meV_per_atom": 13, "magnetic_order": "none"}, "notes_on_the_results": {"notes": ["Charges from +4 to −2 were calculated, in a supercell of 112 atoms whose images lie 11.0 Å apart. There, at one mean-value k-point, away from Γ, VASP relaxed 105 defect structures with PBEsol, and then, with r²SCAN+rVV10, the best at each charge that the defect held. A relaxation stops, often at its first step in the second functional, once it is predicted to gain under 4 meV more in the first or 8 meV in the second, and that gain is counted. One that runs out of steps may have up to 50 meV left. The size correction (after Kumagai and Oba) uses a static permittivity of 5 to 27 by axis. Each of three sites of O had its own search through the charges. The numbers here are for the site O2, on which the defect costs least in r²SCAN+rVV10, to within 0.1 eV, in mid-gap.", "Aligned by the mean electrostatic potential, HSE06's valence-band top lies 0.66 eV below r²SCAN+rVV10's, and its conduction-band bottom 0.59 eV above r²SCAN+rVV10's, whose gap is 2.01 eV with the supercell's settings. Unless it is said below, a deep level stays put while those edges move, so its depth changes by that edge's shift.", "The formation energies and levels are from single points in our DFT code with r²SCAN+rVV10, at the same k-point, on the structures that VASP relaxed: the perfect cell's and the defect's at charges of +4, +3, +2, +1 and 0, and also as the trapped hole distorts it. The elements' energies are our DFT code's too, as the chemical potentials are. The structures, the spins, the orbitals that decide which states count, the changes in the larger supercell and the relaxation that follows a capture are VASP's. So are r²SCAN's own gap and band edges above, and the energy by which the perfect crystal traps a carrier, which therefore compares only roughly with the energies here. Any other structure's energy is VASP's, plus the two codes' difference at the nearest of those charges.", "With r²SCAN+rVV10, VASP also relaxed the states that are stable or nearly so in a larger supercell, of 224 atoms whose images lie 14.3 Å apart, and corrected them likewise. That changed their energies by +0.46 eV at +4, +0.21 eV at +3, +0.07 eV at +2, −0.01 eV at +1 and −0.03 eV at 0. The results include those changes, while the structures, the relaxation that follows a capture and any other state's energy are the first cell's. Counting from the valence-band top, the first cell alone gave (+4/0) at 2.39 eV. A still larger cell might move (+4/0) and the formation energy by up to as much again, either way.", "The level (+4/0) takes more than one electron at once (negative U), and there the charge +3 lies 0.44 eV higher, +2 lies 0.07 eV higher and +1 lies 0.58 eV higher.", "At a charge of 0, it has 1 V at 2.00 Å, where O had 1 V at 1.58 Å, and lies 0.3 Å off the site. At a charge of +4, it has 2 O at 1.57 Å, where O had 1 V at 1.58 Å (of which 1 V is now 2.83 Å away), and lies 1.0 Å off the site, and one V atom has moved 0.8 Å away from the defect's site.", "At a charge of +2 it or the atoms near it can rearrange, but the best such structure that was found misses being stable by 0.07 eV where it comes nearest: it has 1 O at 1.60 Å, where O had 1 V at 1.58 Å (of which 1 V is now 2.31 Å away), and lies 0.7 Å off the site, and one O atom has moved 0.8 Å towards the defect's site.", "No figures are given for its capture of a hole at a charge of +3, since the larger supercell changed the energies of the two charges very unequally, but the atoms' relaxation between them was calculated only in the smaller one.", "The levels on the other sites are only for information, and are from r²SCAN+rVV10's energies in the first supercell, counted from HSE06's valence-band top. On O1 it costs 0.82 eV more in mid-gap, and has (+4/+3) at 1.33 eV; (+3/0) unsettled at 2.51 eV. On O3 it costs 1.94 eV more in mid-gap, and has (+4/0) at 2.08 eV. So a lower state on another site may have been missed.", "These numbers aren't settled, and are only for information. In mid-gap the formation energy came out at 1.74 eV.", "O₂ is taken as no richer than at 1000 K and 1 bar, and all else is at 0 K. With the Fermi level less than 1.20 eV above the valence-band top its energy is below zero, so it would form until it had pushed the Fermi level back.", "No charge more positive than +4 was calculated, though it may reach one, so a level may be missing, and the formation energy too high. An electron that might trap itself beside it wasn't sought. Only the nearest neighbours are listed, so longer bonds may be left out. An element's sites are numbered in the order in which the structure lists them. In such a compound of V, HSE06's gap may be too wide as well as too narrow, and the levels' depths err with it. The edges' error also passes into the formation energies of charged states, and of those with a shallow or localised carrier.", "The remaining notes are on the crystal's structure and ground state.", "The crystal's relaxation moved far from the starting structure.", "The crystal lies 13 meV per atom above another structure of this formula, one from our own calculations in space group P4/n."]}, "run_times": {"this_property": ["Our DFT code, r²SCAN single point, 2 runs (14 atoms): 8 s (48 k-points) and 14 s (224 k-points) on 4 vCPUs (AMD EPYC).", "Our DFT code, r²SCAN single point with band energies (14 atoms, 48 k-points, bands at 97 k-points): 6 s on 16 vCPUs (AMD EPYC).", "Our DFT code, r²SCAN single point with band energies, 3 runs (14 atoms): from 8 s (48 k-points, bands at 8 k-points) to 13 s (120 k-points, bands at 4 k-points) on 4 vCPUs (AMD EPYC), summing to 31 s.", "Our DFT code, HSE06 single point with band energies (14 atoms, 64 k-points, bands at 3 k-points): 50 s on 16 vCPUs (AMD EPYC).", "Our DFT code, r²SCAN DFPT Γ-point phonons, permittivity and Born charges with their ground state (14 atoms, 100 k-points, further k-points of its own for the field's response): 26 s on 16 vCPUs (AMD EPYC).", "pydefect, finite-size charge corrections, 129 runs: 2 to 17 s each on 4 vCPUs, summing to 7.8 min.", "Our DFT code, r²SCAN+rVV10 single point, 7 runs (112 atoms, 1 k-point): from 54 s to 7.6 min (spin-polarised, charged cell) on 4 vCPUs (Intel Xeon), summing to 25 min.", "Our DFT code, r²SCAN+rVV10 single point with band energies, 2 runs (14 atoms, 120 k-points): 16 s (bands at 4 k-points) and 17 s (bands at 18 k-points) on 4 vCPUs (Intel Xeon).", "Its runs, timed or not, include those on the perfect crystal, and any on an element, but not those behind its hull of competing phases."]}}